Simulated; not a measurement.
{"formula": "La3CoGa3", "space_group": "C2/m", "property": "magnetic ground state among collinear orders", "method": {"name": "r²SCAN", "program": "dft", "known_error": "On metals of V to Ni other than oxides and halides in our tests, it told rightly whether a magnet has a net moment or is an antiferromagnet in 82 of 96, made strong magnets' net moments 14% too large on average, and gave moments to 13 of 22 that have no magnetic order. Its competing phases and elements may have used any of our builds. Put on one zero, their energies agreed within 0.13 meV per atom in nine of ten, but about one magnetic run in fifty ended in another state."}, "notes": ["The moments are spins alone, and a site's is that within a sphere whose radius is about 0.4 of its atom's shortest bond.", "A label such as La1 counts that element's sites, in the structure's order.", "r²SCAN puts the magnetic metals Cr, Fe and Co too low in energy beside many of their compounds, so one that has been made can seem unstable, most of all where that element is among its competing phases.", "Plain r²SCAN's moments in the antiferromagnetic metals that we tested were about right where the measured ones are large, but 1 to 2 μB too high where those are about 2 μB or less. Plain r²SCAN also gives moments, small or large, to many metals that have no magnetic order."], "caution": "Some of these results are doubtful; see the notes after them.", "values": {"magnetic_order": "antiferromagnetic", "kind_of_order_is_decided_in_this_method": true, "net_moment_μB_per_formula_unit": 0.0, "site_moments_μB": {"La1": [0.03, -0.03], "La2": [0.11, -0.11], "La3": [0.09, -0.09], "Co": [1.54, -1.54]}, "list_of_orders": [{"order": "the ground state's order (spins opposed in all of the Co–Co pairs at 3.24 Å, all at 5.05 Å and none at 11.52 Å)", "energy_meV_per_magnetic_atom": -43}, {"order": "spins opposed in all of the Co–Co pairs at 3.24 Å, all at 5.05 Å and all at 11.52 Å", "energy_meV_per_magnetic_atom": -28}, {"order": "spins opposed in half of the Co–Co pairs at 3.24 Å, none at 5.05 Å and none at 11.52 Å", "energy_meV_per_magnetic_atom": -27}, {"order": "parallel spins", "energy_meV_per_magnetic_atom": 0}]}, "structure": {"cell": {"a": 10.92, "b": 4.59, "c": 14.945, "beta": 114.16}, "sites": [["La", "4i", 0.0278, 0, 0.3799], ["La", "4i", 0.0891, 0, 0.9177], ["La", "4i", 0.2727, 0, 0.2278], ["Co", "4i", 0.2532, 0, 0.5776], ["Ga", "4i", 0.3553, 0, 0.4582], ["Ga", "4i", 0.3835, 0, 0.9235], ["Ga", "4i", 0.4153, 0, 0.7516]], "relaxed_in": "r²SCAN", "starting_structure": "a guess, made by putting other elements into a known structure and scaling its cell"}, "ground_state": {"method": "r²SCAN", "program": "dft", "energy_above_hull_meV_per_atom": 71}, "notes_on_the_results": {"notes": ["By their coarse meshes of k-points, the list's energies can be several meV off.", "The crystal's relaxation moved far from the starting structure.", "Spins are opposed in all of the Co–Co pairs at 3.24 Å and in none at 4.59 Å. The spins form (001) layers 2.1 to 11.5 Å apart, two up and two down.", "This is the lowest state found from 25 collinear starts. The list's distances and energies, per Co, are from rougher runs with fewer k-points, on one structure close to the final one. With the two compared states relaxed and with the full k-points, this state lies 31 meV per Co below parallel spins. The list leaves out further states, from +0.3 up.", "By our own fit to the orders' energies, the couplings compete. So a non-collinear order, which this search leaves out, may be lower."]}}